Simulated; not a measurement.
{"formula": "OsBrCl3", "space_group": "P2_1/c", "property": "relaxed structure and formation energy", "method": {"name": "r²SCAN+rVV10", "program": "our DFT code", "known_error": "On layered crystals in our tests, it missed measured formation enthalpies by 0.08 eV per atom and volumes by 1.9% on average. Its competing phases and elements may have used any of our builds. Put on one zero, their energies agreed within 0.13 meV per atom in nine of ten, but about one magnetic run in fifty ended in another state."}, "notes": ["DFT took every step of the relaxation. No distortion of lower symmetry was looked for, except any that an order of spins or orbitals brings, so the crystal may be unstable against one.", "The values with spin–orbit coupling rest on a further run, with no atom moved and the spins started along c. All the others leave it out. In our tests on six compounds, our DFT code and VASP differed by 0.01 eV per atom on average in the coupling's effect on the formation energy.", "The hull is built from a list of measured and predicted phases of these elements, in the same method. Most of those were relaxed by a learned potential and then loosely by DFT, which in a few left the potential's cell as it was.", "In our tests the cohesive energies of 22 transition metals missed by 0.4 eV per atom on average, and a compound carries its elements' errors in proportion.", "A label such as Cl1 counts that element's sites, in the structure's order.", "The formation energy is relative to hcp Os, solid Br₂ and Cl₂ molecules.", "Our list of phases has no other structure of this formula, so none was compared.", "Without a U, the gap in r²SCAN+rVV10 of a compound with moments on an open d shell can be several times too narrow.", "The magnetic orders were compared without spin–orbit coupling, which is strong on Os, and can change which is lowest.", "r²SCAN+rVV10 can choose the wrong magnetic order, or give one to a crystal that really has none."], "caution": "Some of these results are doubtful; see the notes after them.", "values": {"formation_energy_eV_per_atom": -0.513, "energy_above_hull_meV_per_atom": 57, "cohesive_energy_eV_per_atom": 3.32, "band_gap_eV": 0.72, "gap_is_direct": false, "least_direct_gap_eV": 0.74, "density_g_per_cm3": 4.98, "volume_Å3_per_atom": 25.1, "magnetic_order": "antiferromagnetic", "kind_of_order_is_decided_in_this_method": true, "net_moment_μB_per_formula_unit": 0.0, "formation_energy_with_spin_orbit_eV_per_atom": -0.524, "band_gap_with_spin_orbit_eV": 0.68, "dimensions_of_bonding": 2, "is_polar": false, "nearest_neighbours_Å": {"Os–Cl": 2.25, "Os–Br": 2.4}, "neighbours": {"Os": "5 Cl at 2.25 to 2.39 Å and 1 Br at 2.40 Å [OsCl₅Br octahedron, angles 84 to 96°]", "Br": "1 Os at 2.40 Å", "Cl1": "2 Os at 2.38 and 2.39 Å (96° apart)", "Cl2": "2 Os at 2.37 and 2.39 Å (129° apart)", "Cl3": "1 Os at 2.25 Å"}, "shortest_distances_of_other_pairs_Å": {"Os–Os": 3.55}, "lowest_mixture_of_other_formulas": [{"formula": "OsCl4", "space_group": "Cmmm", "share_of_atoms": 0.5, "formation_energy_eV_per_atom": -0.676, "structure_is_from": "the Materials Project"}, {"formula": "OsBr2Cl2", "space_group": "Cmmm", "share_of_atoms": 0.5, "formation_energy_eV_per_atom": -0.463, "structure_is_from": "our own calculations"}], "energy_above_that_mixture_meV_per_atom": 57, "lower_form_from_a_second_start": {"space_group": "P2_1/c", "cell": {"a": 9.125, "b": 5.608, "c": 13.668, "beta": 136.92}, "sites": [["Os", "4e", 0.0027, 0.0035, 0.1309], ["Br", "4e", 0.3262, 0.2323, 0.2855], ["Cl", "4e", 0.1398, 0.7354, 0.5685], ["Cl", "4e", 0.1685, 0.7444, 0.834], ["Cl", "4e", 0.3005, 0.2183, 1.0182]]}}, "structure": {"cell": {"a": 8.699, "b": 5.906, "c": 13.202, "beta": 132.26}, "sites": [["Os", "4e", 0.0033, 0.0623, 0.1331], ["Br", "4e", 0.3459, 0.217, 0.264], ["Cl", "4e", 0.1036, 0.7391, 0.5686], ["Cl", "4e", 0.1236, 0.6098, 0.8398], ["Cl", "4e", 0.3111, 0.1028, 0.9922]], "relaxed_in": "r²SCAN+rVV10", "before_relaxation": {"source": "a calculated one from the Alexandria database", "space_group": "P2_1/c", "cell": {"a": 9.958, "b": 6.117, "c": 13.278, "beta": 131.26}, "sites": [["Os", "4e", 0.0031, 0.0717, 0.1341], ["Br", "4e", 0.3086, 0.1987, 0.2686], ["Cl", "4e", 0.0724, 0.7322, 0.5628], ["Cl", "4e", 0.088, 0.5906, 0.834], ["Cl", "4e", 0.2823, 0.052, 0.9908]]}}, "notes_on_the_results": {"notes": ["Through its 1 Br and 5 Cl, Os shares an edge with 1 Os, and corners with 2 Os (Os–Cl–Os 129°).", "The strongest bonds, judged by their lengths, form layers, and the shortest contact between those is Cl–Cl at 3.38 Å.", "Started from a learned potential's guess instead, DFT relaxes the crystal into another form, with space group P2_1/c and 23.88 Å³ per atom, which is 4 meV per atom lower. That form is antiferromagnetic, with moments of up to 0.98 μB within atomic spheres.", "Neighbours in that form: Os has 5 Cl at 2.26 to 2.41 Å and 1 Br at 2.39 Å [OsCl₅Br octahedron, angles 84 to 94°]. Br has 1 Os at 2.39 Å. Cl1 has 2 Os at 2.37 and 2.38 Å (96° apart). Cl2 has 2 Os at 2.40 and 2.41 Å (128° apart). Cl3 has 1 Os at 2.26 Å. The shortest Os–Os distance is 3.54 Å.", "In that form the strongest bonds, judged by their lengths, form layers, and the shortest contact between those is Br–Cl at 3.59 Å.", "The other values and the later notes are of the crystal, and not of that form.", "The band gap is indirect, from the zone-boundary point k = (0.5, 0, −0.5) to the zone-boundary point k = (0, 0, 0.5). The least direct gap lies at the zone-boundary point k = (0, 0, 0.5). Here k is in the reciprocal axes of the conventional cell.", "By the formula's charges, its Os has four 5d electrons, and in an octahedron spin–orbit coupling usually leaves such an ion with no moment (J = 0). So the real crystal may well have no moments on Os, and no order of them. In our tests K₂OsBr₆ and Ba₂YIrO₆ kept their moments even with the coupling, though both are really non-magnetic (Warzanowski et al., doi:10.1103/PhysRevB.108.125120, 2023; and Hammerath et al., arXiv:1707.06027, 2017)."]}, "run_times": {"relaxation_and_ground_state": ["The learned potential PET-MAD, first guess at the structure, which DFT may not use (20 atoms): 19 s on 4 vCPUs (Intel Xeon).", "Our DFT code, r²SCAN+rVV10 single point, 40 runs (spin-polarised): from 9 s (20 atoms, 24 k-points) to 32 s (40 atoms, 18 k-points, light settings) on 16 vCPUs, summing to 13 min.", "Our DFT code, r²SCAN+rVV10 single point, 2 runs (20 atoms, 24 k-points, light settings): 17 to 22 s each on 4 vCPUs (Intel Xeon).", "Our DFT code, r²SCAN+rVV10 relaxation, 10 runs (20 atoms, spin-polarised): from 14 s (24 k-points, 2 steps) to 1.8 min (48 k-points, 8 steps) on 16 vCPUs (Intel Xeon), summing to 8.1 min.", "Our DFT code, r²SCAN+rVV10 single point with band energies, 4 runs (20 atoms, spin-polarised): from 34 s (24 k-points, bands at 12 k-points) to 2.1 min (90 k-points, bands at 96 k-points) on 16 vCPUs (Intel Xeon), summing to 4.7 min.", "Our DFT code, r²SCAN+rVV10+SOC single point with band energies (20 atoms, 24 k-points, bands at 12 k-points): 54 s on 16 vCPUs (Intel Xeon).", "Together these used 7.2 vCPU-hours."]}}